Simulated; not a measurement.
{"formula": "MnCo3As4", "space_group": "P2/m", "property": "magnetic ground state among collinear orders", "method": {"name": "r²SCAN", "program": "dft", "known_error": "On metals of V to Ni other than oxides and halides in our tests, it told rightly whether a magnet has a net moment or is an antiferromagnet in 82 of 96, made strong magnets' net moments 14% too large on average, and gave moments to 13 of 22 that have no magnetic order. Its competing phases and elements may have used one too. Put on one zero, their energies agreed within 0.13 meV per atom in nine of ten, but about one magnetic run in fifty ended in another state."}, "notes": ["The moments are spins alone, and a site's is that within a sphere whose radius is about 0.4 of its atom's shortest bond.", "A label such as Co1 counts that element's sites, in the structure's order.", "The polarisation is averaged over about 0.1 eV.", "Moments that are too large can reverse the polarisation's sign, as they do in iron.", "r²SCAN puts the magnetic metals Cr, Fe and Co too low in energy beside many of their compounds, so one that has been made can seem unstable, most of all where that element is among its competing phases.", "In our tests r²SCAN made most magnetic metals' net moments too large, a few by over half. A weak moment can be several times too large, and even a large one may not be real."], "caution": "Some of these results are doubtful; see the notes after them.", "structure": {"cell": {"a": 5.144, "b": 3.639, "c": 6.24, "beta": 90.21}, "sites": [["Mn", "1a", 0, 0, 0], ["Co", "1d", 0.5, 0, 0], ["Co", "1f", 0, 0.5, 0.5], ["Co", "1h", 0.5, 0.5, 0.5], ["As", "2m", 0.2652, 0, 0.6546], ["As", "2n", 0.2784, 0.5, 0.1724]], "relaxed_in": "r²SCAN", "starting_structure": "a calculated one from the Open Quantum Materials Database"}, "values": {"magnetic_order": "ferromagnetic", "kind_of_order_is_decided_in_this_method": true, "net_moment_μB_per_formula_unit": 5.75, "magnetisation_T": 0.57, "site_moments_μB": {"Mn": 3.56, "Co1": 0.92, "Co3": 0.35, "Co2": 1.31, "As1": -0.06, "As2": -0.08}, "spin_polarisation_at_fermi_level_percent": 17, "list_of_orders": [{"order": "spins opposed in none of the Co2–Mn pairs at 3.27 Å, all at 3.85 Å and all of the Mn–Mn pairs at 5.15 Å", "energy_meV_per_magnetic_atom": -4.4}, {"order": "parallel spins (1.0 μB on Co)", "energy_meV_per_magnetic_atom": 0}, {"order": "parallel spins on Mn with Co2 opposed", "energy_meV_per_magnetic_atom": 12.9}]}, "ground_state": {"method": "r²SCAN", "program": "dft", "energy_above_hull_meV_per_atom": 62}, "notes_on_the_results": {"notes": ["By their coarse meshes of k-points, the list's energies can be several meV off.", "The crystal's relaxation moved far from the starting structure.", "The crystal's relaxation began in space group Pm with 8 atoms in the primitive cell, and ended within 0.03 Å of the higher symmetry of space group P2/m.", "This is the lowest state found from 45 collinear starts. The list's distances and energies, per magnetic atom, are from rougher runs with fewer k-points, on one structure from earlier in the search, far from the final one. With the two compared states relaxed and with the full k-points, the best other state lies 13.1 meV per magnetic atom higher. The list leaves out further states, from +16.0 up. The atoms that count as magnetic here are all of the Mn and 2/3 of the Co."]}}